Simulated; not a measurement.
{"formula": "Sr3Pt2Ge4", "space_group": "C2/m", "property": "electric field gradients and quadrupole couplings", "method": {"name": "r²SCAN", "program": "dft", "known_error": "These runs use's own PAW data, which differ from the ground state's."}, "notes": ["The gradients are for atoms at rest. Vzz is the tensor's principal value of largest size. A coupling is the size of eQVzz/h, for the isotope's tabulated quadrupole moment Q (Stone, IAEA, INDC(NDS)-0833, 2021). A site's number counts its element's sites in the structure's order.", "Spin–orbit coupling is left out, which can move the gradients at and beside Pt. In our tests it moved some heavy elements' by next to nothing, and Bi's in Bi₂Se₃ by over half.", "We haven't compared a gradient at Pt with measurement, so the known error doesn't cover it."], "caution": "Some of these results are doubtful; see the notes after them.", "structure": {"cell": {"a": 11.609, "b": 4.347, "c": 8.953, "beta": 108.67}, "sites": [["Sr", "2a", 0, 0, 0], ["Sr", "4i", 0.3894, 0, 0.3144], ["Pt", "4i", 0.3261, 0, 0.6859], ["Ge", "4i", 0.138, 0, 0.4229], ["Ge", "4i", 0.2798, 0, 0.9353]], "relaxed_in": "r²SCAN", "starting_structure": "a calculated one from the Alexandria database"}, "values": {"sites": {"Sr1": {"Vzz_1e21_V_per_m2": 3.74, "asymmetry": 0.35, "isotope": "87Sr", "quadrupole_coupling_size_MHz": 27.5, "highest_NQR_line_MHz": 4.54}, "Sr2": {"Vzz_1e21_V_per_m2": -3.93, "asymmetry": 0.84, "isotope": "87Sr", "quadrupole_coupling_size_MHz": 29.0, "highest_NQR_line_MHz": 4.54}, "Pt": {"Vzz_1e21_V_per_m2": 12.5, "asymmetry": 0.16, "Vzz_axis": "at 77° to its shortest bond (to Ge)"}, "Ge1": {"Vzz_1e21_V_per_m2": 10.1, "asymmetry": 0.67, "isotope": "73Ge", "quadrupole_coupling_size_MHz": 47.9, "highest_NQR_line_MHz": 7.69}, "Ge2": {"Vzz_1e21_V_per_m2": 9.96, "asymmetry": 0.8, "isotope": "73Ge", "quadrupole_coupling_size_MHz": 47.2, "highest_NQR_line_MHz": 7.45}}}, "ground_state": {"method": "r²SCAN", "program": "dft", "energy_above_hull_meV_per_atom": 75, "magnetic_order": "none"}, "notes_on_the_results": {"notes": ["By Löwdin's projections in the DFT code, Pt's d orbitals hold 8.97 electrons, and dxy + dx²−y² − (dxz + dyz)/2 − dz² is −0.07, with z along the axis of Vzz. These counts move charge from anions to cations, so they compare only between sites with like neighbours, and to about 0.03 electron. A positive imbalance makes Vzz more positive, but uneven p orbitals, which aren't counted, often outweigh it.", "The gradient at Pt is what is left of large parts that cancel.", "At Sr1, Sr2, Ge1 and Ge2, a coarser mesh of k-points may change the gradient by up to a quarter, or by 0.04 × 10²¹ V/m² where it is small.", "Where the asymmetry is near 1, Vzz's sign and axis say little.", "The remaining notes are on the crystal's structure and ground state.", "Another structure of this formula, one from Alexandria in space group C2/m too but with its atoms arranged differently, lies 58 meV per atom below the crystal."]}, "run_times": {"this_property": ["r²SCAN single point with electric field gradients (9 atoms, 1,920 k-points): 47 s on 16 vCPUs (Intel Xeon).", "r²SCAN single point with electric field gradients on a coarser k-mesh as a check (9 atoms, 972 k-points): 1.9 min on 4 vCPUs (Intel Xeon).", "r²SCAN single point (9 atoms, 480 k-points): 24 s on 16 vCPUs (Intel Xeon).", "Together these used 26 vCPU-minutes."]}}